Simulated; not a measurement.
{"formula": "MgFeO(BO3)", "space_group": "Pnma", "property": "band gap", "method": {"name": "HSE06, without phonons or spin–orbit coupling", "program": "dft", "known_error": "In our tests on 44 magnetic insulators of 3d metals, HSE06 missed the measured gap, mostly an edge of absorption, by 0.7 eV on average, and was usually too wide."}, "notes": ["Whether the gap is direct is judged in the zone of the magnetic cell, which is twice as large as the crystal's primitive cell and folds its bands.", "Excitations within a partly filled d shell can absorb light far below this gap.", "The remaining notes are on the crystal's structure and ground state.", "r²SCAN+U can choose the wrong magnetic order, or give one to a crystal that really has none."], "structure": {"cell": {"a": 9.279, "b": 3.099, "c": 9.394}, "sites": [["Mg", "4c", 0.1023, 0.25, 0.1858], ["Fe", "4c", 0.116, 0.25, 0.5721], ["B", "4c", 0.1678, 0.25, 0.8724], ["O", "4c", 0.008, 0.25, 0.3853], ["O", "4c", 0.0236, 0.25, 0.8665], ["O", "4c", 0.24, 0.25, 0.0031], ["O", "4c", 0.248, 0.25, 0.7465]], "relaxed_in": "r²SCAN+U (U = 2.5 eV on Fe)", "starting_structure": "a calculated one from the Materials Project"}, "values": {"band_gap_eV": 3.47, "gap_type": "indirect, but nearly direct", "least_direct_gap_eV": 3.49, "sizes_of_the_largest_moments_within_atomic_spheres_μB": {"Fe": 4.02, "O": 0.11}}, "ground_state": {"method": "r²SCAN+U", "program": "dft", "energy_above_hull_meV_per_atom": 8, "band_gap_eV": 2.4, "magnetic_order": "antiferromagnetic"}, "run_times": {"this_property": ["HSE06 single point with band energies (56 atoms, 16 k-points, bands at 5 k-points, spin-polarised): 1.8 min on 32 vCPUs (Intel Xeon)."]}}